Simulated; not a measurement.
{"property": "core-level binding energies and their shifts (XPS)", "surface": "bare Ir(111)", "species": "PCl3 (phosphorus trichloride), adsorbed whole. Its P is bonded to 1 Ir of the surface.", "structure_from": "r²SCAN+rVV10 in our DFT code relaxed it, after a search with a learned potential. It's the lowest structure found in which the adsorbate stays whole, but the search also met a lower product of a reaction. In that functional it lies at -2.31 eV from the clean slab and the free adsorbate.", "series": ["Core levels after adsorption of the compounds MCl3 on bare Ir(111), changing the central atom M", "Core levels after adsorption of PCl3 on the close-packed faces of bare metals, changing the metal"], "slab": "The slab was cut from the bulk crystal, with 4 atomic layers. The lowest 2 are held at the bulk's places. Here its cell has 64 Ir, P and 3 Cl in all, on 1.02 nm², which makes 0.98 of the added species per nm².", "definition": "A binding energy is the energy that takes one electron out of that atom's core shell, with the other electrons relaxed and the nuclei held, as in the main line of an X-ray photoelectron spectrum (XPS). It counts from the Fermi level. For a shift from a gas, the clean face's work function is added. A shift is this line less the other, so that a positive one is a higher binding energy. Its initial-state part is the change in the depth of the shell's Kohn–Sham level without a hole, and its final-state part is the rest, which is negative where the hole is better screened. Satellites, multiplets and vibrations are left out.", "method": "Plane-wave PAW DFT in VASP 6.6.1, in r²SCAN, RPBE and PBEsol, all on that one structure, with a cutoff of 450 eV, real-space projectors, Gaussian smearing of 0.15 eV, a shifted 3×3 mesh, and the Coulomb kernel cut off across the vacuum. The PAW files are Ir, P_GW and Cl_GW. Each energy is the difference of two self-consistent total energies, with and without the hole (ΔSCF). The hole is spherical and has no spin, and the rest of the core is frozen. The runs have no spin. The electron goes to the Fermi level. Our own classical correction, for a charge and its mirror image with the calculated dipole, takes out the repulsion of the hole's periodic images. Charges are Bader's, from critic2, and count the hole's own. They're only a rough guide to a shift, since a hole makes its atom's basin swell, and the border between two atoms of one element moves easily. So a species' gain of Bader electrons overstates what the hole draws from the slab, most of all where its atom is bonded to the surface. A bond here is a distance within about 0.4 Å of the sum of two covalent radii.", "scale": "The calculation gives only differences, so each functional is made to match one measured line of each element, which no shift depends on: P 2p3/2 at 137.04 eV in PH3 gas (our estimate from the 136.87 eV of Perry et al., 1974, on a later calibration); Cl 2p3/2 at 207.39 eV in HCl gas (as given by Beach, 1985); Ir 4f7/2 at 60.8 eV from the Fermi level in iridium (as given by the X-Ray Data Booklet).", "known_errors": "Our lab check was on faces of metals, clean and with atoms or small molecules. r²SCAN missed 19 measured shifts of the substrate's own top atoms by 0.07 eV on average, or 20% of their mean size (RPBE by 0.06 eV and PBEsol by 0.06 eV), and by 0.1 at most, and had the right sign in 15 of the 15 of 0.2 eV or more. It missed 34 binding energies by 0.20 eV on average, or 0.05% (RPBE by 0.26 eV and PBEsol by 0.27 eV), and by 0.7 at most. In a change of those from one species or surface to another it missed by 0.29 eV, or 23% of the changes' mean size. That met our own marks. It had no case like this one, with such a species on this sort of substrate, so these values' errors may be larger. On the molecules by which we chose the PAW files, r²SCAN's shifts differed on average from those of all-electron PySCF, whose whole core relaxes, by 0.25 eV for P (7%; 6 molecules; 0.10 eV in the final-state part alone) and 0.09 eV for Cl (3%; 7 molecules; 0.03 eV in the final-state part alone). No all-electron calculation has tested the frozen core of Ir. In tests on Al, Cu or Ru, a line moved by 0.02 eV on average and 0.07 at most with the holes twice as far apart, at the same coverage (6 holes, in PBEsol); by 0.01 eV on average and 0.02 at most with a finer k-mesh (6 holes, in PBEsol); by 0.04 eV on average and 0.14 at most with a cutoff of 600 eV and exact projectors (6 holes, in r²SCAN). At the top of a tall species the holes' distance moved one by 0.11 eV. No thicker slab of a metal was tested. No shift of a surface species from a free molecule was checked against measurements, and such a one also has the error of the face's vacuum level. The lines are for this coverage, and include the field of the species in the other cells. In three PBEsol tests outside metals, a quarter of the coverage moved a line by 0.14 to 0.37 eV, or 14 to 27% of the species' change to the vacuum level. A line also depends on its structure: bonds 0.02 Å shorter moved one molecule's Hf 4f by 0.22 eV.", "substrate": {"about": "Its own lines are of a hole in a supercell of 64 atoms of the bulk crystal, at the slab's calculated lattice. The scales' crystals have lattices of their own, so even a pure metal's line can differ a little from the one that sets its scale.", "binding_energy_eV": {"Ir 4f7/2": {"r²SCAN": 60.81, "RPBE": 60.81, "PBEsol": 60.81}}, "clean_face's_work_function_eV": {"r²SCAN": 5.56, "RPBE": 5.35, "PBEsol": 5.64}, "work_function_with_the_species_in_r²SCAN_eV": 5.14}, "lines": [{"line": "P 2p3/2", "atom": "P1", "which_is": "P in PCl3, bonded to 3 Cl, and to Ir of the surface", "atoms_like_it_with_itself": 1, "bond_lengths_ang": {"Cl": [2.04, 2.04, 2.04], "surface Ir": [2.16]}, "height_over_the_clean_face's_outermost_heavy_atom_ang": 2.3, "binding_energy_eV": {"r²SCAN": 132.41, "RPBE": 132.24, "PBEsol": 132.24}, "shifts": [{"from": "free PCl3's P bonded to 3 Cl", "eV": {"r²SCAN": -1.89, "RPBE": -2.05, "PBEsol": -1.85}, "initial-state_part_in_r²SCAN_eV": 1.34, "final-state_part_in_r²SCAN_eV": -3.23}], "in_r²SCAN": {"bader_charge_without_and_with_the_hole_e": [1.77, 0.74], "species'_gain_of_bader_electrons_with_the_hole": 1.07, "correction_for_the_hole's_images_already_included_eV": 0.0}}, {"line": "Cl 2p3/2", "atom": "Cl2", "which_is": "Cl in PCl3, bonded to P", "atoms_like_it_with_itself": 3, "bond_lengths_ang": {"P": [2.04]}, "height_over_the_clean_face's_outermost_heavy_atom_ang": 3.3, "binding_energy_eV": {"r²SCAN": 199.21, "RPBE": 199.16, "PBEsol": 199.14}, "shifts": [{"from": "free PCl3's Cl bonded to P", "eV": {"r²SCAN": -1.62, "RPBE": -1.78, "PBEsol": -1.6}, "initial-state_part_in_r²SCAN_eV": 0.8, "final-state_part_in_r²SCAN_eV": -2.42}], "in_r²SCAN": {"bader_charge_without_and_with_the_hole_e": [-0.54, 0.03], "species'_gain_of_bader_electrons_with_the_hole": 0.68, "correction_for_the_hole's_images_already_included_eV": -0.03}}, {"line": "Ir 4f7/2", "atom": "Ir3", "which_is": "surface Ir bonded to 9 Ir, and to P of the species", "atoms_like_it_with_itself": 1, "bond_lengths_ang": {"Ir": "2.74 to 2.82", "species P": [2.16]}, "height_over_the_clean_face's_outermost_heavy_atom_ang": 0.2, "binding_energy_eV": {"r²SCAN": 60.86, "RPBE": 60.82, "PBEsol": 60.8}, "shifts": [{"from": "the substrate's own line", "eV": {"r²SCAN": 0.05, "RPBE": 0.01, "PBEsol": -0.01}, "initial-state_part_in_r²SCAN_eV": -0.23, "final-state_part_in_r²SCAN_eV": 0.28}], "in_r²SCAN": {"bader_charge_without_and_with_the_hole_e": [-0.18, -0.32], "correction_for_the_hole's_images_already_included_eV": 0.0}}], "agreement_of_the_functionals": {"shifts_whose_sign_they_agree_on": 2, "shifts_whose_sign_they_disagree_on": 0, "other_shifts_within_0.1_eV_of_zero_in_one_or_more": 1, "their_mean_span": "0.15 eV, or 12% of the shifts' mean size"}, "clean_face's_top_atoms'_binding_energies_in_r²SCAN_eV": ["Ir bonded to 9 Ir, 0.0 Å deep: 60.34", "Ir bonded to 12 Ir, 2.2 Å deep: 60.96"], "structure": {"about": "In Å, with z along the outward normal. The atoms with lines are numbered, and the rest of the species and the slab's nearest atoms follow.", "cell_ang": [[10.844, 0.0, 0.0], [-5.422, 9.391, 0.0], [0.0, 0.0, 20.0]], "atoms": ["P1 0.00 0.00 0.00", "Cl2 -0.90 -1.58 0.94", "Ir3 0.00 0.00 -2.16", "Cl 1.81 0.01 0.95", "Cl -0.92 1.56 0.95", "Ir 2.74 0.00 -2.35", "Ir 1.37 2.37 -2.36", "Ir -1.37 -2.36 -2.36", "Ir -1.36 2.38 -2.35", "Ir -2.74 0.00 -2.35", "Ir 1.37 -2.37 -2.36", "Ir 0.00 -1.55 -4.51", "Ir 1.35 0.78 -4.51", "Ir -1.34 0.78 -4.51"]}, "run_times": ["the ground state of a slab in VASP, in PBEsol and then RPBE and then r²SCAN (68 atoms): 1,963 s on 16 vCPUs (AMD EPYC).", "a core hole of a slab in VASP, in PBEsol and then RPBE and then r²SCAN, 3 runs (68 atoms): 1,263 to 2,773 s each on 16 vCPUs (AMD EPYC)."]}